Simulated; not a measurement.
{"formula": "La4InBiN", "space_group": "Cmcm", "property": "Bader charges", "method": {"name": "r²SCAN+rVV10, with Bader's analysis of the density", "program": "our DFT code", "known_error": "In our tests on over 100 crystals, our DFT code's and VASP's mean charges of an element differed by 0.01 e in the median, and by about 0.3 e at most, in perchlorates, where our DFT code's match a calculation with all the electrons."}, "notes": ["Sites are numbered by element in the order of the structure's list, and are given only where an element's atoms differ by 0.05 e or more.", "A Bader charge is not an oxidation state: in a salt it's usually smaller, and in an alloy it also counts how the atoms share the space.", "Our own script averages the atoms' charges, and gives any maximum of the density on a bond between two like atoms of a non-metal or metalloid to those atoms.", "Electrons between the atoms, as in an electride, count as an atom's unless the density has a maximum there.", "The values leave out spin–orbit coupling."], "caution": "The crystal's structure or ground state is in some doubt; see the notes after the results.", "values": {"mean_charges_e": {"La": 1.36, "In": -1.91, "Bi": -1.75, "N": -1.78}, "charges_of_unlike_sites_e": {"La1": 1.26, "La2": 1.52, "La3": 1.33}, "mean_basin_volumes_Å3": {"La": 26.0, "In": 45.7, "Bi": 47.8, "N": 15.6}}, "structure": {"cell": {"a": 6.953, "b": 17.659, "c": 6.937}, "sites": [["La", "4c", 0, 0.069, 0.25], ["La", "4c", 0, 0.4131, 0.25], ["La", "8d", 0.25, 0.25, 0], ["In", "4c", 0, 0.8871, 0.25], ["Bi", "4c", 0, 0.6091, 0.25], ["N", "4c", 0, 0.2784, 0.25]], "relaxed_in": "r²SCAN+rVV10", "starting_structure": "a calculated one from the Alexandria database"}, "ground_state": {"method": "r²SCAN+rVV10", "program": "our DFT code", "energy_above_hull_meV_per_atom": 99, "magnetic_order": "ferromagnetic", "kind_of_order_is_decided_in_this_method": false}, "notes_on_the_results": {"notes": ["The remaining notes are on the crystal's structure and ground state.", "The crystal's relaxation moved far from the starting structure.", "The magnetic order is undecided, since the lowest states are too close to rank with confidence. DFT often gives a metal weak moments that the real one lacks, so this one's may not be real."]}, "run_times": {"this_property": ["Our DFT code, r²SCAN+rVV10 single point with Bader charges (14 atoms, 200 k-points, spin-polarised): 66 s on 16 vCPUs (AMD EPYC)."]}}